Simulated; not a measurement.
{"formula": "SrNiSi3", "space_group": "I4mm", "property": "surface energy and work function", "of": {"face": "(1 0 1)", "terminations": ["half a plane of Sr, with Si at 0.96 Å and Ni at 1.36 Å beneath it as cut", "half a plane of Sr, with Si at 0.96 Å and Si at 1.55 Å beneath it as cut"]}, "method": {"name": "r²SCAN on a slab", "program": "dft", "known_error": "In our r²SCAN tests, work functions were 0.2 eV too low on average and up to 0.7 (37 faces of 16 crystals), and five elements' mean surface energies within 21% of measurement; compounds' are untested."}, "notes": ["The slab has no spin, so any moment that Ni would take up at the face is left out.", "The surface stress is rough: in our test on one face of a metal, it went from 0.8 to 1.9 N/m with the mesh and the thickness.", "The cut leaves half of one plane on each side, and a face that ends in a whole plane can have very different values.", "The cut breaks 27.1 Sr–Si (3.10 to 3.22 Å), 9.0 Sr–Ni (3.28 Å), 4.5 Ni–Si (2.33 Å) and 4.5 Si–Si (2.56 Å) bonds per nm², for the two new faces together.", "The slab's two sides differ, so its energy and stress are their means, and any pair of numbers is in the order of the terminations.", "The slab is bare and stoichiometric. A learned potential (PET-OMat) chose its cut and starting positions, from which r²SCAN relaxed it, with its middle held. A reconstruction may have been missed, and no other thickness was tried."], "values": {"mean_surface_energy_J_per_m2": 1.08, "work_function_eV": [2.48, 2.5], "mean_tensile_surface_stress_averaged_over_directions_N_per_m": 1.8, "outer_atoms_move_out_from_slab_middle_A": [{"Sr": -0.05}, {"Sr": -0.07}]}, "structure": {"cell": {"a": 4.175, "c": 9.765}, "sites": [["Sr", "2a", 0, 0, 0], ["Ni", "2a", 0, 0, 0.3543], ["Si", "2a", 0, 0, 0.5969], ["Si", "4b", 0, 0.5, 0.2492]], "relaxed_in": "r²SCAN", "starting_structure": "a calculated one from the Materials Project", "slab": {"atoms": 40, "thickness_A": 15.4, "surface_cell": {"a": 5.71, "b": 8.21, "gamma": 108.8}}}, "ground_state": {"method": "r²SCAN", "program": "dft", "energy_above_hull_meV_per_atom": 15, "magnetic_order": "none"}, "notes_on_the_results": {"notes": ["Another cut of this face gives 1.21 J/m², as the mean of its two sides."]}, "run_times": {"this_property": ["The learned potential PET-OMat, first guess at the structure, which DFT may not use (5 atoms): 7 s on 4 vCPUs (Intel Xeon).", "The learned potential PET-OMat, screening and relaxations of candidate slabs, 3 runs (at most 112 atoms): from 25 s (1 face) to 2.9 min (12 faces) on 16 vCPUs, summing to 3.9 min.", "r²SCAN relaxation in a fixed cell, 5 runs (cell with vacuum): from 12 s (15 atoms, 81 k-points, 5 steps) to 93 s (40 atoms, 35 k-points, 5 steps) on 16 vCPUs (AMD EPYC), summing to 3.9 min.", "r²SCAN single point, 7 runs: from 35 s (10 atoms, 1,400 k-points) to 1.9 min (40 atoms, 70 k-points, cell with vacuum) on 16 vCPUs (AMD EPYC), summing to 6.3 min.", "r²SCAN single point, 3 runs: from 18 s (15 atoms, 169 k-points, cell with vacuum) to 32 s (5 atoms, 2,873 k-points) on 4 vCPUs (AMD EPYC), summing to 79 s.", "Together these used 3.8 vCPU-hours.", "These runs were for 5 cuts of its faces together."]}}